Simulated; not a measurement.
{"formula": "MgNi2O4", "space_group": "Cm", "property": "relaxed structure and formation energy", "method": {"name": "r²SCAN+U (U = 2.4 eV on Ni)", "program": "dft", "known_error": "On oxides and halides with a U in our tests, it missed measured formation enthalpies by 0.03 eV per atom and volumes by 1% on average. Its competing phases and elements may have used any of our builds. Put on one zero, their energies agreed within 0.13 meV per atom in nine of ten, but about one magnetic run in fifty ended in another state."}, "notes": ["A learned potential took the relaxation's first steps, and DFT finished it. No distortion of lower symmetry was looked for, except any that an order of spins or orbitals brings, so the crystal may be unstable against one.", "The hull is built from a list of measured and predicted phases of these elements, in the same method. Most of those were relaxed by a learned potential and then loosely by DFT, which in a few left the potential's cell as it was.", "The energies of the metals with a U, and of O₂, F₂ and Cl₂, each have a shift that is fitted to measured formation enthalpies.", "A label such as Mg1 counts that element's sites, in the structure's order.", "The formation energy is relative to hcp Mg, Ni's fitted energy and O₂'s fitted energy.", "In our tests on oxides of divalent Mn or Ni, the gap in r²SCAN with a U was mostly too narrow, by up to 1.8 eV.", "r²SCAN+U can choose the wrong magnetic order, or give one to a crystal that really has none.", "With a U, an order of the d orbitals can distort a crystal far more than it really does."], "caution": "Some of these results are doubtful; see the notes after them.", "structure": {"cell": {"a": 10.057, "b": 5.797, "c": 14.3, "beta": 90.88}, "sites": [["Mg", "2a", 0, 0, 0], ["Mg", "2a", 0.0059, 0, 0.6173], ["Mg", "2a", 0.0133, 0, 0.2349], ["Mg", "2a", 0.3337, 0, 0.6661], ["Mg", "2a", 0.3491, 0, 0.9006], ["Mg", "2a", 0.6634, 0, 0.3343], ["Ni", "2a", 0.1715, 0, 0.45], ["Ni", "2a", 0.3384, 0, 0.2833], ["Ni", "2a", 0.5066, 0, 0.117], ["Ni", "2a", 0.6745, 0, 0.9502], ["Ni", "2a", 0.6759, 0, 0.568], ["Ni", "2a", 0.8427, 0, 0.7837], ["Ni", "4b", 0.0916, 0.2493, 0.7834], ["Ni", "4b", 0.2565, 0.2501, 0.117], ["Ni", "4b", 0.42, 0.2496, 0.4505], ["O", "2a", 0.0192, 0, 0.3722], ["O", "2a", 0.1552, 0, 0.7143], ["O", "2a", 0.1922, 0, 0.1851], ["O", "2a", 0.323, 0, 0.5288], ["O", "2a", 0.3555, 0, 0.0378], ["O", "2a", 0.4835, 0, 0.3816], ["O", "2a", 0.5286, 0, 0.8518], ["O", "2a", 0.6575, 0, 0.1964], ["O", "2a", 0.6935, 0, 0.7041], ["O", "2a", 0.8206, 0, 0.0486], ["O", "2a", 0.855, 0, 0.5202], ["O", "2a", 0.9944, 0, 0.8628], ["O", "4b", 0.0837, 0.2274, 0.5215], ["O", "4b", 0.0949, 0.2764, 0.0455], ["O", "4b", 0.2537, 0.2763, 0.8547], ["O", "4b", 0.2588, 0.2233, 0.3783], ["O", "4b", 0.4183, 0.2241, 0.1884], ["O", "4b", 0.4302, 0.2739, 0.7121]], "relaxed_in": "r²SCAN+U (U = 2.4 eV on Ni)", "before_relaxation": {"source": "a calculated one from the Materials Project", "space_group": "P3m1", "cell": {"a": 5.889, "c": 14.43}, "sites": [["Mg", "1a", 0, 0, 0], ["Mg", "1a", 0, 0, 0.2474], ["Mg", "1a", 0, 0, 0.622], ["Mg", "1b", "1/3", "2/3", 0.6676], ["Mg", "1b", "1/3", "2/3", 0.9065], ["Mg", "1c", "2/3", "1/3", 0.3305], ["Ni", "1b", "1/3", "2/3", 0.2864], ["Ni", "1c", "2/3", "1/3", 0.5756], ["Ni", "1c", "2/3", "1/3", 0.9533], ["Ni", "3d", 0.1691, 0.8309, 0.454], ["Ni", "3d", 0.5003, 0.4997, 0.1206], ["Ni", "3d", 0.8347, 0.1653, 0.7871], ["O", "1a", 0, 0, 0.3849], ["O", "1a", 0, 0, 0.8649], ["O", "1b", "1/3", "2/3", 0.0462], ["O", "1b", "1/3", "2/3", 0.5278], ["O", "1c", "2/3", "1/3", 0.1929], ["O", "1c", "2/3", "1/3", 0.7045], ["O", "3d", 0.1516, 0.8484, 0.7158], ["O", "3d", 0.186, 0.814, 0.2011], ["O", "3d", 0.4836, 0.5164, 0.3719], ["O", "3d", 0.5178, 0.4822, 0.8594], ["O", "3d", 0.8199, 0.1801, 0.0449], ["O", "3d", 0.8391, 0.1609, 0.5326]]}}, "values": {"formation_energy_eV_per_atom": -1.555, "energy_above_hull_meV_per_atom": 44, "band_gap_eV": 0.19, "gap_is_direct": false, "least_direct_gap_eV": 0.45, "density_g_per_cm3": 4.92, "volume_Å3_per_atom": 9.92, "magnetic_order": "ferrimagnetic", "kind_of_order_is_decided_in_this_method": true, "net_moment_μB_per_formula_unit": 1.33, "dimensions_of_bonding": 3, "is_polar": true, "nearest_neighbours_Å": {"Ni–O": 1.87, "Mg–O": 1.93}, "neighbours": {"Mg1, Mg3, Mg4, Mg5 and Mg6": "4 O at 1.93 to 1.97 Å [MgO₄ tetrahedron]", "Mg2": "6 O (1 at 2.03, 3 at 2.04 and 2 at 2.06 Å) [MgO₆ octahedron, angles 79 to 100°]", "Ni1, Ni3 and Ni6": "6 O at 1.87 to 1.89 Å [NiO₆ octahedron, angles 86 to 94°]", "Ni2 and Ni4": "6 O at 2.01 to 2.05 Å [NiO₆ octahedron, angles 78 to 102°]", "Ni5": "4 O (3 at 1.94 and 1 at 1.95 Å) [NiO₄ tetrahedron]", "Ni7, Ni8 and Ni9": "6 O at 1.87 to 2.12 Å [NiO₆ octahedron, uneven bonds, angles 79 to 100°]", "O1, O4, O5, O8 and O12": "3 Ni at 1.88 to 2.10 Å and 1 Mg at 1.96 to 1.97 Å", "O2 and O18": "2 Ni at 1.87 to 1.91 Å and 2 Mg at 1.93 to 2.04 Å", "O3, O6, O7, O10, O11 and O13": "3 Ni at 1.87 to 2.02 Å and 1 Mg at 1.94 to 2.06 Å", "O9": "4 Ni (1 at 1.87, 1 at 1.95 and 2 at 2.12 Å)", "O14, O15, O16 and O17": "3 Ni at 1.88 to 2.05 Å and 1 Mg at 1.97 Å"}, "shortest_distances_of_other_pairs_Å": {"Ni–Ni": 2.89, "Mg–Ni": 2.9, "Mg–Mg": 3.35}, "lowest_mixture_of_other_formulas": [{"formula": "Mg4Ni3O8", "space_group": "I4/mmm", "share_of_atoms": 0.536, "formation_energy_eV_per_atom": -2.152, "structure_is_from": "our own calculations"}, {"formula": "Ni7O8", "space_group": "Fm-3m", "share_of_atoms": 0.383, "formation_energy_eV_per_atom": -1.166, "structure_is_from": "our own calculations"}, {"formula": "O2", "share_of_atoms": 0.082}], "energy_above_that_mixture_meV_per_atom": 44}, "notes_on_the_results": {"notes": ["The crystal's relaxation began in space group P3m1 with 42 atoms in the primitive cell, and didn't keep that symmetry.", "Through their 4 O, Mg1, Mg3, Mg5 and Mg6 each share corners with 12 Ni. Through its 6 O, Mg2 shares edges with 6 Ni, and corners with 3 Mg (Mg–O–Mg 116 to 119°) and 3 Ni. Through its 4 O, Mg4 shares corners with 3 Mg (Mg–O–Mg 116 to 119°) and 9 Ni. Through its 4 to 6 O, each Ni shares edges with 0 to 1 Mg and 0 to 6 Ni, and corners with 3 to 6 Mg and 0 to 9 Ni (Ni–O–Ni 120 to 132°).", "Another structure of this formula, one from our own calculations in space group Imma, lies 41 meV per atom below the crystal. That structure has a formation energy of −1.596 eV per atom and 10.0 Å³ per atom, and is listed with 14 atoms in its primitive cell. On its own mesh of k-points, that structure's gap is 1.2 eV in r²SCAN+U (a full calculation may find another magnetic order, and a gap that differs by about 1 eV).", "In rougher runs, whose k-points may differ, another magnetic order lies only 3.9 meV per magnetic atom above the one that is given, and has a gap in r²SCAN+U that is about 0.3 eV wider.", "Occupations of the d shells' natural orbitals, out of 1 for each spin, with U = 2.4 eV on Ni: Ni2, majority 1.00 × 2, 0.99 × 3 and minority 1.00 × 2, 0.99, 0.16, 0.15; Ni5, majority 1.00 × 2, 0.99 × 2, 0.98 and minority 0.98 × 2, 0.95, 0.15 × 2; Ni4, majority 1.00 × 2, 0.99 × 3 and minority 1.00 × 2, 0.99, 0.16, 0.15; Ni1, majority 1.00, 0.99 × 2, 0.55 × 2 and minority 1.00 × 3, 0.51, 0.50. Other sites are left out.", "The electrons with a U may settle in several states, and this is the lowest that a search found in this cell. The orbitals with a U have less symmetry than the starting structure, and the atoms were free to follow.", "The band gap is indirect, from Γ to the zone-boundary point k = (0.5, 0.5, 0). Both edges of the gap belong to the majority spin. The least direct gap within one spin lies at the zone-boundary point k = (0.5, 0.5, 0). Here k is in the reciprocal axes of the conventional cell."]}, "run_times": {"relaxation_and_ground_state": ["The learned potential PET-OMat, first guess at the structure, which DFT may not use (42 atoms): 14 s on 4 vCPUs (AMD EPYC).", "r²SCAN+U single point, 151 runs: from 15 s (42 atoms, 72 k-points, light settings) to 3.9 min (42 atoms, 288 k-points, spin-polarised) on 16 vCPUs (AMD EPYC), summing to 2.4 h.", "r²SCAN+U search for the lowest filling of the orbitals, 2 runs (42 atoms, 9 k-points, spin-polarised, light settings): 82 s to 9.3 min each on 4 vCPUs (AMD EPYC).", "r²SCAN+U search for the lowest filling of the orbitals, 2 runs (42 atoms, 9 k-points, spin-polarised, light settings): 5.5 to 10 min each on 16 vCPUs (AMD EPYC).", "r²SCAN+U relaxation, 12 runs (spin-polarised): from 1.9 min (42 atoms, 144 k-points, 7 steps) to 7.5 min (42 atoms, 288 k-points, 9 steps) on 16 vCPUs (AMD EPYC), summing to 51 min.", "r²SCAN+U single point with band energies, 3 runs (42 atoms, 120 k-points, spin-polarised): from 2.0 min (bands at 28 k-points) to 3.0 min (bands at 106 k-points) on 16 vCPUs (AMD EPYC), summing to 7.2 min.", "Together these used 59 vCPU-hours."]}}